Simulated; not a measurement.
{"material": "Ge/Cd₀.₄₃₇₅Mg₀.₅₆₂₅S₀.₉₃₇₅Se₀.₀₆₂₅ on Ge(110)", "family": "junctions between semiconductors of different families", "design": {"substrate": "Ge", "face": "110", "first": "Ge", "second": "Cd0.4375Mg0.5625S0.9375Se0.0625"}, "junction": "Ge/Cd₀.₄₃₇₅Mg₀.₅₆₂₅S₀.₉₃₇₅Se₀.₀₆₂₅ on Ge(110)", "substrate": "Ge", "face": "110", "method": "VASP. Each layer is strained to the substrate's lattice and relaxed in r²SCAN+rVV10. Its band edges are HSE06's, plus the shift that spin–orbit coupling gives the valence edge in r²SCAN. A superlattice of the two, relaxed in r²SCAN, lines them up. An alloy's conduction edge is the centre of its lowest unfolded valley. Its valence edge comes from the centre of its cell's three top levels, split again by the standard three-band formula, with its parents' calculated splitting under this strain and the cell's own strength of spin–orbit coupling.", "check_against_measurements": {"summary": "Against 14 measured junctions between families, the barrier for holes missed by 0.38 eV on average and by up to 0.75. Ten have germanium or its tin alloy as one side, six of them from one laboratory, and all ten steps came out too large in size. Only two join a III–V to a II–VI, and both came out about 0.2 eV too small. The other two, with silicon and copper chloride, came out 0.6 eV too small, and silicon-rich layers were left out of these rules after that was seen. Ten were measured on (001), where the offset depends on the interface's make-up, and all were calculated on (110). Barriers for electrons missed by 0.34 on average, their changes were no better than predicting none, and the gaps weren't scored.", "properties": {"barrier for holes": {"bar": "missed, with values 0.38 eV off on average against a bar of 0.34, though its error in a change is 0.17 where predicting no change has 0.49", "least_change_taken_as_resolved": "0.65 eV"}}, "failed": {"barrier for electrons": "an error in a change of 0.34 eV, against a bar of 0.17 and 0.33 for predicting no change"}}, "limits": "The atoms are at rest and the interfaces abrupt. Each layer is taken as coherent and uniform, whether or not it could be grown so. This method's gaps are mostly too small, by up to about 0.3 eV in cubic III–V compounds, 0.5 in cubic II–VI ones and 0.9 in ZnO, so it can close a narrow gap that is really open. Real interfaces between families mix and dope each other, which is left out. Against the centre of the top levels in cells of 256 atoms, in r²SCAN without spin–orbit coupling, an alloy's valence edge was mostly within 0.04 eV, but up to 0.12 too low in alloys of very unlike anions, whose highest, partly localised level lay up to 0.18 above it. The small cell also mixes the valleys, so the conduction edge can lie 0.3 eV above the cell's lowest level, and is then uncertain by about 0.1.", "definition": "A barrier is the step in energy that a carrier meets in passing from the first layer into the second, as the mean of the superlattice's two interfaces. For electrons it is the second layer's conduction edge less the first's, and for holes the first layer's valence edge less the second's.", "barriers_eV": {"HSE06": {"electrons": -0.005, "holes": 2.332}, "HSE06 with spin–orbit coupling": {"electrons": -0.005, "holes": 2.404}}, "alignment_as_calculated": "of type II, with electrons in the second layer and holes in the first, whose edges lie 0.71 eV apart, though its smaller barrier is near enough to zero for the method's error to change the type", "first_layer": {"material": "Ge", "cell": "four atoms", "unstrained_a_by_Vegards_law_A": 5.65, "mean_strain_in_plane_percent": 0.0, "strain_along_growth_axis_percent": -0.0, "mean_tensile_stress_in_plane_GPa": -0.1, "mean_bond_lengths_A": {"Ge–Ge": 2.447}, "band_gap_eV": {"HSE06": 0.812, "HSE06 with spin–orbit coupling": 0.716}, "HSE06_valleys_above_conduction_edge_eV": {"L": [-0.0, -0.0, 0.0, 0.0], "Γ": [0.09], "Δ": [0.24, 0.24, 0.24], "X": [0.44, 0.44, 0.44]}, "r2SCAN_splitting_of_top_two_valence_bands_eV": 0.0, "structure_before_relaxing": {"cell_A": [[3.995, 0.0, 0.0], [0.0, 5.65, 0.0], [0.0, 0.0, 3.995]], "symbols": ["Ge", "Ge", "Ge", "Ge"], "positions_A": [[0.0, 0.0, 0.999], [0.0, 1.412, 2.996], [1.998, 2.825, 2.996], [1.998, 4.238, 0.999]]}, "structure_after_relaxing": {"cell_A": [[3.995, 0.0, 0.0], [0.0, 5.65, 0.0], [0.0, 0.0, 3.995]], "symbols": ["Ge", "Ge", "Ge", "Ge"], "positions_A": [[0.0, 0.0, 0.999], [0.0, 1.412, 2.996], [1.998, 2.825, 2.996], [1.998, 4.238, 0.999]]}}, "second_layer": {"material": "Cd0.4375Mg0.5625S0.9375Se0.0625", "cell": "one special quasirandom structure of 32 atoms", "unstrained_a_by_Vegards_law_A": 5.758, "mean_strain_in_plane_percent": -1.88, "strain_along_growth_axis_percent": 1.95, "mean_tensile_stress_in_plane_GPa": -1.6, "mean_bond_lengths_A": {"Cd–S": 2.527, "Cd–Se": 2.61, "Mg–S": 2.435, "Mg–Se": 2.528}, "band_gap_eV": {"HSE06": 3.139, "HSE06 with spin–orbit coupling": 3.115}, "HSE06_valleys_above_conduction_edge_eV": {"Γ": [0.0], "X": [1.3, 1.29, 1.16], "Δ": [1.45, 1.44, 1.35], "L": [1.84, 1.85, 1.62, 1.63]}, "splitting_of_top_two_valence_bands_from_its_parents_under_this_strain_eV": 0.083, "small_cells_own_highest_level_above_the_valence_edge_eV": 0.082, "structure_before_relaxing": {"cell_A": [[7.99, 0.0, 0.0], [0.0, 11.3, 0.0], [0.0, 0.0, 8.236]], "symbols": ["Cd", "S", "Cd", "S", "Cd", "S", "Cd", "S", "Cd", "S", "Cd", "S", "Mg", "S", "Mg", "S", "Cd", "S", "Mg", "S", "Mg", "S", "Mg", "S", "Mg", "S", "Mg", "Se", "Mg", "S", "Mg", "S"], "positions_A": [[0.0, 0.0, 1.03], [0.0, 1.412, 3.089], [1.998, 2.825, 3.089], [1.998, 4.238, 1.03], [0.0, 0.0, 5.148], [0.0, 1.412, 7.207], [1.998, 2.825, 7.207], [1.998, 4.238, 5.148], [0.0, 5.65, 1.03], [0.0, 7.062, 3.089], [1.998, 8.475, 3.089], [1.998, 9.888, 1.03], [0.0, 5.65, 5.148], [0.0, 7.062, 7.207], [1.998, 8.475, 7.207], [1.998, 9.888, 5.148], [3.995, 0.0, 1.03], [3.995, 1.412, 3.089], [5.993, 2.825, 3.089], [5.993, 4.238, 1.03], [3.995, 0.0, 5.148], [3.995, 1.412, 7.207], [5.993, 2.825, 7.207], [5.993, 4.238, 5.148], [3.995, 5.65, 1.03], [3.995, 7.062, 3.089], [5.993, 8.475, 3.089], [5.993, 9.888, 1.03], [3.995, 5.65, 5.148], [3.995, 7.062, 7.207], [5.993, 8.475, 7.207], [5.993, 9.888, 5.148]]}, "structure_after_relaxing": {"cell_A": [[7.99, 0.0, 0.0], [0.0, 11.3, 0.0], [0.0, 0.0, 8.302]], "symbols": ["Cd", "S", "Cd", "S", "Cd", "S", "Cd", "S", "Cd", "S", "Cd", "S", "Mg", "S", "Mg", "S", "Cd", "S", "Mg", "S", "Mg", "S", "Mg", "S", "Mg", "S", "Mg", "Se", "Mg", "S", "Mg", "S"], "positions_A": [[0.023, 0.066, 1.031], [-0.051, 1.462, 3.129], [2.025, 2.888, 3.131], [2.06, 4.291, 1.034], [-0.035, -0.004, 5.193], [-0.052, 1.477, 7.247], [2.027, 2.894, 7.236], [2.0, 4.352, 5.182], [-0.038, 5.696, 1.026], [-0.045, 7.02, 3.186], [2.022, 8.476, 3.133], [2.003, 9.809, 0.982], [-0.027, 5.66, 5.195], [0.002, 7.06, 7.187], [2.002, 8.448, 7.258], [2.046, 9.863, 5.259], [3.978, 0.083, 1.024], [4.058, 1.395, 3.186], [5.98, 2.895, 3.124], [5.927, 4.17, 1.032], [3.998, -0.002, 5.189], [4.064, 1.411, 7.177], [5.982, 2.899, 7.249], [5.989, 4.232, 5.189], [4.033, 5.694, 1.028], [4.05, 6.954, 3.122], [5.976, 8.415, 3.212], [5.993, 9.72, 1.047], [4.021, 5.673, 5.194], [3.983, 7.004, 7.253], [5.975, 8.399, 7.193], [5.914, 9.8, 5.203]]}}, "superlattice_before_relaxing": {"cell_A": [[7.99, 0.0, 0.0], [0.0, 11.3, 0.0], [0.0, 0.0, 32.584]], "symbols": ["Ge", "Ge", "Ge", "Ge", "Ge", "Ge", "Ge", "Ge", "Ge", "Ge", "Ge", "Ge", "Ge", "Ge", "Ge", "Ge", "Ge", "Ge", "Ge", "Ge", "Ge", "Ge", "Ge", "Ge", "Ge", "Ge", "Ge", "Ge", "Ge", "Ge", "Ge", "Ge", "Ge", "Ge", "Ge", "Ge", "Ge", "Ge", "Ge", "Ge", "Ge", "Ge", "Ge", "Ge", "Ge", "Ge", "Ge", "Ge", "Ge", "Ge", "Ge", "Ge", "Ge", "Ge", "Ge", "Ge", "Ge", "Ge", "Ge", "Ge", "Ge", "Ge", "Ge", "Ge", "Cd", "S", "Cd", "S", "Cd", "S", "Cd", "S", "Cd", "S", "Cd", "S", "Mg", "S", "Mg", "S", "Cd", "S", "Mg", "S", "Mg", "S", "Mg", "S", "Mg", "S", "Mg", "Se", "Mg", "S", "Mg", "S", "Cd", "S", "Cd", "S", "Cd", "S", "Cd", "S", "Cd", "S", "Cd", "S", "Mg", "S", "Mg", "S", "Cd", "S", "Mg", "S", "Mg", "S", "Mg", "S", "Mg", "S", "Mg", "Se", "Mg", "S", "Mg", "S"], "positions_A": [[7.99, 0.0, 0.999], [7.99, 1.412, 2.996], [1.998, 2.825, 2.996], [1.998, 4.238, 0.999], [7.99, 0.0, 4.994], [7.99, 1.412, 6.992], [1.998, 2.825, 6.992], [1.998, 4.238, 4.994], [7.99, 0.0, 8.989], [7.99, 1.412, 10.987], [1.998, 2.825, 10.987], [1.998, 4.238, 8.989], [7.99, 0.0, 12.984], [7.99, 1.412, 14.982], [1.998, 2.825, 14.982], [1.998, 4.238, 12.984], [7.99, 5.65, 0.999], [7.99, 7.062, 2.996], [1.998, 8.475, 2.996], [1.998, 9.888, 0.999], [7.99, 5.65, 4.994], [7.99, 7.062, 6.992], [1.998, 8.475, 6.992], [1.998, 9.888, 4.994], [7.99, 5.65, 8.989], [7.99, 7.062, 10.987], [1.998, 8.475, 10.987], [1.998, 9.888, 8.989], [7.99, 5.65, 12.984], [7.99, 7.062, 14.982], [1.998, 8.475, 14.982], [1.998, 9.888, 12.984], [3.995, 0.0, 0.999], [3.995, 1.412, 2.996], [5.993, 2.825, 2.996], [5.993, 4.238, 0.999], [3.995, 0.0, 4.994], [3.995, 1.412, 6.992], [5.993, 2.825, 6.992], [5.993, 4.238, 4.994], [3.995, 0.0, 8.989], [3.995, 1.412, 10.987], [5.993, 2.825, 10.987], [5.993, 4.238, 8.989], [3.995, 0.0, 12.984], [3.995, 1.412, 14.982], [5.993, 2.825, 14.982], [5.993, 4.238, 12.984], [3.995, 5.65, 0.999], [3.995, 7.062, 2.996], [5.993, 8.475, 2.996], [5.993, 9.888, 0.999], [3.995, 5.65, 4.994], [3.995, 7.062, 6.992], [5.993, 8.475, 6.992], [5.993, 9.888, 4.994], [3.995, 5.65, 8.989], [3.995, 7.062, 10.987], [5.993, 8.475, 10.987], [5.993, 9.888, 8.989], [3.995, 5.65, 12.984], [3.995, 7.062, 14.982], [5.993, 8.475, 14.982], [5.993, 9.888, 12.984], [0.023, 0.066, 17.011], [7.939, 1.462, 19.109], [2.025, 2.888, 19.112], [2.06, 4.291, 17.015], [7.955, 11.296, 21.174], [7.938, 1.477, 23.227], [2.027, 2.894, 23.216], [2.0, 4.352, 21.163], [7.953, 5.696, 17.007], [7.945, 7.02, 19.167], [2.022, 8.476, 19.114], [2.003, 9.809, 16.962], [7.963, 5.66, 21.175], [0.002, 7.06, 23.167], [2.002, 8.448, 23.239], [2.046, 9.863, 21.239], [3.978, 0.083, 17.004], [4.058, 1.395, 19.167], [5.98, 2.895, 19.105], [5.927, 4.17, 17.013], [3.998, 11.298, 21.17], [4.064, 1.411, 23.158], [5.982, 2.899, 23.229], [5.989, 4.232, 21.17], [4.033, 5.694, 17.009], [4.05, 6.954, 19.103], [5.976, 8.415, 19.193], [5.993, 9.72, 17.028], [4.021, 5.673, 21.174], [3.983, 7.004, 23.233], [5.975, 8.399, 23.174], [5.914, 9.8, 21.183], [0.023, 0.066, 25.313], [7.939, 1.462, 27.411], [2.025, 2.888, 27.414], [2.06, 4.291, 25.317], [7.955, 11.296, 29.476], [7.938, 1.477, 31.529], [2.027, 2.894, 31.518], [2.0, 4.352, 29.465], [7.953, 5.696, 25.309], [7.945, 7.02, 27.469], [2.022, 8.476, 27.416], [2.003, 9.809, 25.264], [7.963, 5.66, 29.477], [0.002, 7.06, 31.469], [2.002, 8.448, 31.541], [2.046, 9.863, 29.541], [3.978, 0.083, 25.306], [4.058, 1.395, 27.469], [5.98, 2.895, 27.406], [5.927, 4.17, 25.315], [3.998, 11.298, 29.472], [4.064, 1.411, 31.46], [5.982, 2.899, 31.531], [5.989, 4.232, 29.472], [4.033, 5.694, 25.311], [4.05, 6.954, 27.404], [5.976, 8.415, 27.495], [5.993, 9.72, 25.33], [4.021, 5.673, 29.476], [3.983, 7.004, 31.535], [5.975, 8.399, 31.476], [5.914, 9.8, 29.485]]}, "superlattice_after_relaxing": {"cell_A": [[7.99, 0.0, 0.0], [0.0, 11.3, 0.0], [0.0, 0.0, 32.584]], "symbols": ["Ge", "Ge", "Ge", "Ge", "Ge", "Ge", "Ge", "Ge", "Ge", "Ge", "Ge", "Ge", "Ge", "Ge", "Ge", "Ge", "Ge", "Ge", "Ge", "Ge", "Ge", "Ge", "Ge", "Ge", "Ge", "Ge", "Ge", "Ge", "Ge", "Ge", "Ge", "Ge", "Ge", "Ge", "Ge", "Ge", "Ge", "Ge", "Ge", "Ge", "Ge", "Ge", "Ge", "Ge", "Ge", "Ge", "Ge", "Ge", "Ge", "Ge", "Ge", "Ge", "Ge", "Ge", "Ge", "Ge", "Ge", "Ge", "Ge", "Ge", "Ge", "Ge", "Ge", "Ge", "Cd", "S", "Cd", "S", "Cd", "S", "Cd", "S", "Cd", "S", "Cd", "S", "Mg", "S", "Mg", "S", "Cd", "S", "Mg", "S", "Mg", "S", "Mg", "S", "Mg", "S", "Mg", "Se", "Mg", "S", "Mg", "S", "Cd", "S", "Cd", "S", "Cd", "S", "Cd", "S", "Cd", "S", "Cd", "S", "Mg", "S", "Mg", "S", "Cd", "S", "Mg", "S", "Mg", "S", "Mg", "S", "Mg", "S", "Mg", "Se", "Mg", "S", "Mg", "S"], "positions_A": [[7.986, 0.092, 1.075], [7.985, 1.685, 2.951], [1.999, 3.086, 3.022], [2.001, 4.43, 1.002], [7.992, 0.261, 4.954], [7.991, 1.678, 6.954], [1.999, 3.088, 7.003], [1.999, 4.493, 5.01], [7.988, 0.261, 8.947], [7.988, 1.664, 10.947], [1.995, 3.075, 10.991], [1.997, 4.501, 8.998], [7.99, 0.272, 12.95], [8.001, 1.609, 14.98], [2.004, 2.996, 14.873], [2.005, 4.533, 12.965], [7.959, 5.772, 1.076], [7.987, 7.354, 2.96], [1.997, 8.765, 2.975], [1.994, 9.999, 0.871], [7.991, 5.904, 4.946], [7.99, 7.322, 6.946], [1.998, 8.736, 6.99], [1.997, 10.145, 4.99], [7.989, 5.913, 8.947], [7.987, 7.328, 10.938], [1.995, 8.739, 11.001], [1.996, 10.149, 8.992], [7.992, 5.922, 12.926], [7.991, 7.235, 14.963], [2.028, 8.587, 14.915], [1.999, 10.159, 13.014], [4.002, 0.083, 1.054], [4.002, 1.683, 2.933], [5.993, 3.106, 2.98], [5.989, 4.338, 0.873], [3.994, 0.26, 4.942], [3.994, 1.674, 6.946], [5.991, 3.087, 6.992], [5.992, 4.493, 4.99], [3.995, 0.259, 8.943], [3.995, 1.669, 10.939], [5.992, 3.081, 11.006], [5.992, 4.498, 8.998], [3.99, 0.274, 12.936], [3.983, 1.59, 14.978], [5.984, 2.971, 14.908], [5.983, 4.532, 12.998], [4.027, 5.776, 1.084], [4.001, 7.361, 2.965], [5.996, 8.768, 2.997], [5.999, 9.988, 0.892], [3.995, 5.907, 4.95], [3.995, 7.321, 6.954], [5.992, 8.734, 6.989], [5.994, 10.152, 5.0], [3.995, 5.913, 8.959], [3.996, 7.332, 10.95], [5.993, 8.744, 10.992], [5.993, 10.148, 8.986], [3.99, 5.948, 12.954], [3.992, 7.143, 15.075], [5.96, 8.56, 14.856], [5.986, 10.168, 12.998], [0.041, 0.021, 16.963], [7.94, 1.21, 19.211], [2.016, 2.624, 19.098], [2.021, 4.073, 16.968], [7.967, 11.023, 21.245], [7.937, 1.22, 23.282], [2.025, 2.636, 23.21], [2.006, 4.098, 21.159], [7.948, 5.648, 16.956], [7.939, 6.76, 19.255], [2.013, 8.197, 19.113], [2.002, 9.66, 17.01], [7.967, 5.389, 21.24], [0.005, 6.811, 23.209], [2.016, 8.183, 23.226], [2.061, 9.598, 21.242], [3.961, 0.037, 16.997], [4.057, 1.168, 19.283], [5.986, 2.617, 19.156], [5.96, 3.982, 17.056], [4.006, 11.038, 21.236], [4.06, 1.147, 23.216], [5.975, 2.626, 23.238], [5.992, 3.977, 21.203], [4.021, 5.483, 17.088], [4.053, 6.696, 19.189], [5.982, 8.149, 19.184], [5.994, 9.627, 17.081], [4.025, 5.404, 21.245], [3.992, 6.75, 23.274], [5.975, 8.145, 23.159], [5.915, 9.54, 21.175], [0.024, -0.197, 25.364], [7.938, 1.213, 27.454], [2.022, 2.646, 27.4], [2.055, 4.045, 25.31], [7.966, 11.037, 29.516], [7.959, 1.239, 31.589], [2.027, 2.791, 31.645], [2.003, 4.093, 29.453], [7.941, 5.444, 25.349], [7.941, 6.752, 27.525], [2.024, 8.19, 27.361], [2.005, 9.549, 25.242], [7.969, 5.381, 29.53], [-0.006, 6.868, 31.532], [2.001, 8.294, 31.487], [2.053, 9.614, 29.453], [3.983, -0.185, 25.362], [4.053, 1.147, 27.515], [5.973, 2.627, 27.381], [5.919, 3.913, 25.311], [3.999, 11.041, 29.504], [4.031, 1.175, 31.519], [5.975, 2.66, 31.463], [5.991, 3.976, 29.418], [4.029, 5.435, 25.335], [4.056, 6.681, 27.435], [5.976, 8.143, 27.47], [5.997, 9.454, 25.322], [4.02, 5.396, 29.505], [3.999, 6.857, 31.532], [5.986, 8.308, 31.501], [5.915, 9.56, 29.427]]}, "run_times": ["r²SCAN+rVV10 relaxation of a strained layer in VASP, 2 runs (4 to 32 atoms): 65 to 3,080 s each on 16 vCPUs (AMD EPYC, Intel Xeon).", "r²SCAN and HSE06 levels of a strained layer in VASP, 2 runs (4 to 32 atoms): 246 to 2,181 s each on 16 vCPUs (Intel Xeon).", "r²SCAN levels of a strained layer, without and with spin–orbit coupling, in VASP, 2 runs (4 to 32 atoms): 62 to 630 s each on 16 vCPUs (AMD EPYC, Intel Xeon).", "r²SCAN relaxation of the superlattice in VASP (128 atoms): 3,877 s on 60 vCPUs (AMD EPYC)."]}